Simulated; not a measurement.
{"reaction": "PH → P + H", "what": "Loss of H from phosphorus monohydride as a radical, in the gas", "about": "Each species is calculated as one uncharged molecule in vacuum, in its lowest form found, whatever its form in a real solid, liquid or vapour. Molecules are chosen to fill series, and some have never been made.", "series": ["Loss of H from MH as a radical, in the gas", "Loss of X from PX as a radical, in the gas", "Loss of H from PHₙ as a radical, in the gas"], "method": {"program": "The DFT code, in Gaussian basis sets, with all electrons and scalar relativity (X2C).", "structures": "Shapes, conformers and spins were searched with the learned potential OrbMol-v2. The lowest few of each spin were then relaxed in PBE0-D3(BJ), which also gave the harmonic vibrations. That used x2c-TZVPPall on C and H, and the energies' basis on other atoms.", "energies": "Single points on those structures, each with a search for lower electronic states, in x2c-TZVPPall (quadruple zeta from K on) with added diffuse functions, and with no counterpoise correction. Open shells are unrestricted, and so is a singlet where that lowers it. Each species has the spin that is lowest in ωB97M-V, which is the main method. ωB97M(2) is a double hybrid.", "CCSD(T)": "On restricted Hartree–Fock orbitals, in x2c-TZVPPall, plus MP2's change on going to x2c-QZVPPall with added diffuse functions. Hf to Hg instead have cc-pwCVTZ-PP and cc-pwCVQZ-PP, with core potentials. The valence is correlated, with any shells just under it, and the rest is frozen. It isn't extrapolated to a complete basis.", "thermal_terms": "An ideal gas at 1 bar, of rigid rotors with PBE0-D3(BJ)'s unscaled harmonic vibrations. The entropy of modes under about 100 cm⁻¹ is damped by Grimme's formula. Only one conformer counts, so entropies and free energies of floppy molecules are rough. All the methods share these terms, and the spin–orbit shift.", "charges_and_bond_orders": "Intrinsic charges and spin populations come from the DFT code's own form of intrinsic atomic orbitals, and bond orders are Wiberg–Mayer indices in similar orbitals.", "spin_orbit_coupling": "Only degenerate radicals' first-order lowering is counted, from their PBE0 orbitals, or for a free atom from the DFT code's built-in PBE atom."}, "check_against_measurements": "On 36 measured main-group bond enthalpies (nearly all to H, halogens or alkyls, and none of them to Ga or In), ωB97M-V is off by a mean of 10 kJ/mol (3.1%), and passes the marks that were set beforehand. Its changes between like molecules are 18% off, and 40 of the 40 clear ones have the right sign. The other methods' mean errors are PBE0-D3(BJ) 4.7% on 39, r²SCAN-D4 5.4% on 39, ωB97M(2) 3.3%, CCSD(T) 3.3% on 38. Cases that the two ωB97M functionals were probably fitted to don't count for those.", "check_of_the_search": "Of 139 random reactions that were searched again, with 2.5 times the effort and other random starts, 0 of 263 species and 2 of 32 saddles came out over 4 kJ/mol lower. The largest fall in a barrier was 41 kJ/mol (13%). The reaction enthalpies moved by a mean of 0.1 kJ/mol (0.04%). That leaves out 1 whose repeat hadn't ended.", "products_less_reactants": {"enthalpy_at_298_K_kJ_per_mol": {"ωB97M-V": 305.5, "PBE0-D3(BJ)": 300.8, "r²SCAN-D4": 305.8, "ωB97M(2)": 293.3, "CCSD(T)": 292.0}, "agreement": "The 5 values agree on its sign. They span 14 kJ/mol, or 4% of ωB97M-V's.", "its_parts_kJ_per_mol": {"ωB97M-V electronic energy": 316.0, "spin–orbit shift": 0.0, "PBE0-D3(BJ) zero-point energy": -14.2, "heating to 298 K": 3.7}, "PBE0-D3(BJ)_entropy_at_298_K_J_per_mol_K": 82, "ωB97M-V_Gibbs_energy_at_1_bar_kJ_per_mol": {"298 K": 281, "500 K": 264, "700 K": 246}, "D3(BJ)_dispersion's_part_of_PBE0's_value_kJ_per_mol": 0.9}, "the_broken_bond_in_PBE0-D3(BJ)": {"ligand": "H", "distances_Å": {"P–H": 1.427}, "bond_order": 1.0, "relaxed_force_constant_N_per_m": 323, "ligand's_intrinsic_charge_e": 0.02, "ligand's_Bader_charge_e": -0.52, "electronic_energy_to_part_the_unrelaxed_fragments_kJ_per_mol": 310, "their_relaxation_afterwards_kJ_per_mol": {"the rest": 0, "the ligand": 0}}, "ceilings_on_the_rate": {"method": "A rough ceiling, as no path was searched: the equilibrium constant, times the rate at which the two products would rejoin if every collision of hard spheres 5 Å across did so, and at most kT/h. A barrier to rejoining, a change of spin or the need to line up makes the real rate lower, perhaps by powers of ten. It's the forward rate alone, in the high-pressure limit, so a small molecule at a reactor's pressure can be far slower, and a surface far faster. The rates aren't checked against measurements, and an error of 10 kJ/mol changes one 8-fold at 300 °C. The methods share their entropies, whose error can be tenfold too, and isn't in the spread.", "200 °C": {"log10_of_the_rate_per_s": {"ωB97M-V": -18.8, "PBE0-D3(BJ)": -18.3, "r²SCAN-D4": -18.8, "ωB97M(2)": -17.5, "CCSD(T)": -17.3}, "spread_across_methods_in_powers_of_ten": 1.5, "in_ωB97M-V": {"set_by": "the products' parting", "ΔH_kJ_per_mol": 308, "log10_of_the_prefactor_of_exp(−ΔH/RT)_per_s": 15.2}}, "300 °C": {"log10_of_the_rate_per_s": {"ωB97M-V": -12.9, "PBE0-D3(BJ)": -12.5, "r²SCAN-D4": -12.9, "ωB97M(2)": -11.8, "CCSD(T)": -11.7}, "spread_across_methods_in_powers_of_ten": 1.3, "in_ωB97M-V": {"set_by": "the products' parting", "ΔH_kJ_per_mol": 309, "log10_of_the_prefactor_of_exp(−ΔH/RT)_per_s": 15.2}}, "400 °C": {"log10_of_the_rate_per_s": {"ωB97M-V": -8.8, "PBE0-D3(BJ)": -8.4, "r²SCAN-D4": -8.8, "ωB97M(2)": -7.8, "CCSD(T)": -7.7}, "spread_across_methods_in_powers_of_ten": 1.1, "in_ωB97M-V": {"set_by": "the products' parting", "ΔH_kJ_per_mol": 310, "log10_of_the_prefactor_of_exp(−ΔH/RT)_per_s": 15.3}}}, "species": [{"species": "PH", "name": "phosphorus monohydride", "formula": "HP", "spin": "triplet", "⟨S²⟩_in_ωB97M-V": 2.004, "spins_tried": ["singlet", "triplet"], "starts_relaxed": {"by the learned potential": 18, "by DFT, until clearly higher": 2}, "in_PBE0-D3(BJ)": {"bonds_to_the_centre": [{"ligand": "H", "count": 1, "distances_Å": {"P–H": 1.427}, "bond_order": 1.0, "relaxed_force_constant_N_per_m": 323, "ligand's_intrinsic_charge_e": 0.02}], "centre's_charge_e": {"intrinsic": -0.02, "Bader": 0.52}, "centre's_intrinsic_spin_population": 2.04, "dipole_moment_D": 0.44, "highest_filled_level_eV": -7.4, "orbital_gap_eV": 4.52, "zero_point_energy_kJ_per_mol": 14.2, "entropy_at_298_K_J_per_mol_K": 196, "strongest_harmonic_infrared_bands_[cm⁻¹,km/mol]": [[2372, 63]], "atoms_Å": "P 0.000 0.000 0.000; H -0.622 0.498 1.184"}}, {"species": "P", "name": "phosphorus atom", "formula": "P", "spin": "quartet", "⟨S²⟩_in_ωB97M-V": 3.75, "spins_tried": ["doublet", "quartet"], "electronic_energies_of_other_low_spins_over_this_one_kJ_per_mol": {"broken-symmetry doublet (a mixture of spins, with ⟨S²⟩ = 1.76 in ωB97M-V)": {"ωB97M-V": 79.4, "PBE0-D3(BJ)": 63.1, "r²SCAN-D4": 58.7, "ωB97M(2)": 92.9}}, "in_PBE0-D3(BJ)": {"centre's_intrinsic_spin_population": 3.0, "dipole_moment_D": 0.0, "highest_filled_level_eV": -7.52, "orbital_gap_eV": 4.86, "zero_point_energy_kJ_per_mol": 0.0, "entropy_at_298_K_J_per_mol_K": 163, "atoms_Å": "P 0.000 0.000 0.000"}}, {"species": "H", "name": "hydrogen atom", "formula": "H", "smiles": "[H]", "spin": "doublet", "⟨S²⟩_in_ωB97M-V": 0.75}], "run_times": ["search over shapes, conformers and spins, with the learned potential OrbMol-v2 (2 atoms): 26 s on 4 vCPUs (AMD EPYC).", "PBE0-D3(BJ) relaxations and vibrations, in the DFT code, 3 runs (1 to 2 atoms): 4 to 12 s each on 4 vCPUs (AMD EPYC, Intel Xeon).", "single points in four functionals, with PBE0's charges and bond orders, in the DFT code, 4 runs (1 to 2 atoms): 7 to 13 s each on 4 vCPUs (AMD EPYC, Intel Xeon).", "CCSD(T) in a triple-zeta basis, and MP2 in a quadruple-zeta one, in the DFT code, 3 runs (1 to 2 atoms): 2 to 5 s each on 4 vCPUs (AMD EPYC).", "PBE0-D3(BJ) single points of the two unrelaxed fragments, in the DFT code (1 atoms): 5 s on 4 vCPUs (AMD EPYC)."]}